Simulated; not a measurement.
{"formula": "SrSe", "space_group": "Fm-3m", "property": "point defect", "of": {"defect": "F on Se's site"}, "method": {"name": "r²SCAN+rVV10 supercell at one k-point, searched from several starting structures in PBEsol, corrected for its size, and set against HSE06's band edges", "program": "VASP 6.6.1, with our DFT code for the band edges and the permittivity, and pydefect 0.10.1 for the correction"}, "notes": ["Charges from +1 to −1 were calculated, in a supercell of 54 atoms whose images lie 13.2 Å apart. There, at one mean-value k-point, away from Γ, VASP relaxed eleven defect structures with PBEsol, and then, with r²SCAN+rVV10, the best at each charge that the defect held. A relaxation stops, often at its first step in the second functional, once it is predicted to gain under 4 meV more in the first or 8 meV in the second, and that gain is counted. One that runs out of steps may have up to 50 meV left. The size correction (after Kumagai and Oba) uses a static permittivity of 10.2.", "The remaining notes are on the crystal's structure and ground state.", "The gap in r²SCAN+rVV10 is typically 20 to 30% too narrow, by our tests."], "caution": "Some of these results are doubtful; see the notes after them.", "values": {"host_band_gap_eV": 3.06, "stable_charges": [1, 0], "further_charges_may_be_stable": true, "transition_levels": [{"charges": "+1/0", "above_valence_band_eV": null, "below_conduction_band_eV": null}], "formation_energy_with_fermi_level_at_valence_band_top_eV": {"+1": -1.56, "0": null, "-1": 4.65}, "formation_energy_with_fermi_level_in_mid_gap_eV": -0.03, "growth_for_these_energies": {"favours_the_defect": "most", "chemical_potentials_from_elements_at_0_K_eV": {"F": -6.42, "Se": -4.78}, "in_equilibrium_with": ["elemental Sr", "solid SrF₂ from the Materials Project"]}}, "structure": {"cell": {"a": 6.243}, "sites": [["Sr", "4a", 0, 0, 0], ["Se", "4b", 0.5, 0.5, 0.5]], "relaxed_in": "r²SCAN+rVV10", "starting_structure": "a measured one from the Crystallography Open Database"}, "ground_state": {"method": "r²SCAN+rVV10", "program": "our DFT code", "energy_above_hull_meV_per_atom": 0, "magnetic_order": "none"}, "notes_on_the_results": {"notes": ["Aligned by the mean electrostatic potential, HSE06's valence-band top lies 0.32 eV below r²SCAN+rVV10's, and its conduction-band bottom 0.18 eV above r²SCAN+rVV10's, whose gap is 2.57 eV with the supercell's settings. Unless it is said below, a deep level stays put while those edges move, so its depth changes by that edge's shift.", "The level (+1/0) isn't settled: at a charge of 0, the search for a trapped electron found only one that has at most a quarter of its orbital on any one atom, and whose depth this method can't give. Such a carrier can still be a small polaron that one atom shares with its neighbours. By r²SCAN or r²SCAN+rVV10, with the self-interaction taken out, most that we examined had over two thirds of their orbital on seven atoms. It isn't known whether the defect can turn negative.", "At a charge of +1, it has 3 Sr at 2.57 to 2.60 Å, where Se had 6 Sr at 3.12 Å (of which 3 Sr are now 3.92 Å away), and lies 0.9 Å off the site.", "At a charge of −1 it or the atoms near it can rearrange, but the best such structure that was found misses being stable by 0.13 eV where it comes nearest: it has 3 Sr at 2.39 Å, where Se had 6 Sr at 3.12 Å (of which 3 Sr are now 4.60 Å away), and lies 2.1 Å off the site.", "At a charge of −1 the extra electrons spread widely from each of the search's usual starting structures that settled in PBEsol, whose conduction band lies too low. So three distorted starting structures were relaxed again at a k-point where that band lies 0.27 eV higher. The lowest structure that kept those electrons localised was relaxed in r²SCAN+rVV10 at the usual k-point, and kept them there too.", "These further numbers aren't settled. A state at a charge of 0 isn't counted, since a carrier might trap itself more deeply. If it is counted, then by r²SCAN+rVV10's own states, at +1, 0 and −1, (+1/0) lies 0.32 eV below the conduction-band bottom. At a charge of 0 the search for a trapped electron found one that is bound by 0.39 eV, but only 16% of it lies on its leading atom. The distortion that traps the electron costs 1.12 eV, so that its light would peak at 1.56 eV.", "These numbers aren't settled, and are only for information. With the Fermi level at the valence-band top, the formation energy came out at 1.45 eV or less at a charge of 0. A bound isn't a run's energy, but that of the next charge with a weakly bound carrier added.", "F₂ is taken as no richer than at 1000 K and 1 bar, and all else is at 0 K. With the Fermi level less than 1.56 eV above the valence-band top its energy is below zero, so it would form until it had pushed the Fermi level back.", "Only the nearest neighbours are listed, so longer bonds may be left out. HSE06 often makes so wide a gap too narrow, by a few tenths of an eV or, in the widest, by over 2 eV, so levels may lie further from one edge or both than is given, and one just inside the true gap may be missed. The edges' error also passes into the formation energies of charged states, and of those with a shallow or localised carrier."], "on_the_method": {"known_error": "Twenty donors' levels were 0.15 eV from measured ones on average, but the seven deeper than 0.1 eV were 0.4 off and the worst 1.4; formation energies were 0.5 eV off for Schottky and Frenkel pairs, nearly all in halides, and a like calculation of neutral oxygen vacancies was 0.8 eV off."}}, "run_times": {"this_property": ["Our DFT code, r²SCAN single point, 2 runs (2 atoms): 4 s (5×5×5 k-mesh) and 5 s (9×9×9 k-mesh) on 4 vCPUs (AMD EPYC).", "Our DFT code, r²SCAN single point with band energies, 2 runs (2 atoms, 5×5×5 k-mesh): 3 s (bands at 6 k-points) and 5 s (bands at 46 k-points) on 4 vCPUs (AMD EPYC).", "Our DFT code, HSE06 single point with band energies (2 atoms, 5×5×5 k-mesh, bands at 1 k-point): 9 s on 16 vCPUs (Intel Xeon).", "Our DFT code, r²SCAN single point with band energies (2 atoms, 7×7×7 k-mesh, bands at 4 k-points): 6 s on 4 vCPUs (Intel Xeon).", "Our DFT code, r²SCAN DFPT Γ-point phonons, permittivity and Born charges with their ground state (2 atoms, 5×5×5 k-mesh, further k-points of its own for the field's response): 25 s on 4 vCPUs (Intel Xeon).", "pydefect, finite-size charge corrections, 13 runs: 2 to 4 s each on 4 vCPUs (AMD EPYC), summing to 31 s.", "Its runs, timed or not, include those on the perfect crystal, and any on an element, but not those behind its hull of competing phases."]}}